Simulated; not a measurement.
{"series": "SiBrCl3*, on the clean faces of conductors", "what_changes": "the face", "about": "These values are gathered from the members' own records, and the series may have further members that aren't given here. A pair of members is compared in the methods that have both. The methods disagree on it if two put it in opposite orders, each by more than any stated margin, and it's otherwise too close to tell if one is within that margin. Signs are counted likewise. A percentage is null where the mean size is within the margin. Agreement between methods doesn't show that they're right.", "quantities": [{"quantity": "the energy of SiBrCl3(g) → SiBrCl3*, in eV", "methods_and_checks": ["Plane-wave PAW DFT. rev-vdW-DF2 made the structures and vibrations, from starts that learned potentials proposed, and r²SCAN+rVV10, optB88-vdW and RPBE are single points on those structures. optB88-vdW is close kin to rev-vdW-DF2, so their agreement shows little, and RPBE has no dispersion, so it binds large fragments too weakly. A star marks what is adsorbed. Each fragment is alone in its cell on a clean face, where a film that grows is crowded and rough. Energies are electronic, with no zero-point energy unless they say so. Against 9 binding energies of H, O and small molecules on Ru, Rh and Ir, derived from measurements, the mean absolute error was 0.33 eV (29% of the mean size) in rev-vdW-DF2, 0.49 (43%) in r²SCAN+rVV10, 0.33 (29%) in optB88-vdW and 0.29 (25%) in RPBE. In rev-vdW-DF2, all of them were too strong. RPBE's error is mostly that of NH₃ and two alkanes, which it binds too weakly or not at all. In rev-vdW-DF2, 7 differences between them of over 0.2 eV (0.61 on average) were 25% off, and 100% had the right sign. So rev-vdW-DF2 missed our pass mark (0.2 eV and 25%, with differences under 50% off and 85% right in sign). Trends between faces are barely tested. No measured case had a halogen, a precursor or a large ligand, or was on Mo or a compound."], "members": [{"member": "C49-TiSi₂(021)", "rev-vdW-DF2": -0.38, "r²SCAN+rVV10": -0.39, "optB88-vdW": -0.49, "RPBE": 0.21}, {"member": "C54-TiSi₂(111)", "rev-vdW-DF2": -0.41, "r²SCAN+rVV10": -0.42, "optB88-vdW": -0.53, "RPBE": 0.23}, {"member": "C54-TiSi₂(131)", "rev-vdW-DF2": -0.93, "r²SCAN+rVV10": -0.92, "optB88-vdW": -1.03, "RPBE": 0.13}, {"member": "HfSi(210)", "rev-vdW-DF2": -0.75, "r²SCAN+rVV10": -0.78, "optB88-vdW": -0.84, "RPBE": 0.1}, {"member": "Mo₃Si(110)", "rev-vdW-DF2": -0.51, "r²SCAN+rVV10": -0.55, "optB88-vdW": -0.6, "RPBE": 0.34}, {"member": "Mo₅Si₃(110)", "rev-vdW-DF2": -0.44, "r²SCAN+rVV10": -0.47, "optB88-vdW": -0.55, "RPBE": 0.25}, {"member": "NbSi₂(10-12)", "rev-vdW-DF2": -0.44, "r²SCAN+rVV10": -0.44, "optB88-vdW": -0.55, "RPBE": 0.23}, {"member": "TaSi₂(10-12)", "rev-vdW-DF2": -0.45, "r²SCAN+rVV10": -0.46, "optB88-vdW": -0.56, "RPBE": 0.24}, {"member": "TiSi(210)", "rev-vdW-DF2": -0.67, "r²SCAN+rVV10": -0.67, "optB88-vdW": -0.76, "RPBE": 0.15}, {"member": "ZrSi₂(021)", "rev-vdW-DF2": -0.4, "r²SCAN+rVV10": -0.42, "optB88-vdW": -0.51, "RPBE": 0.25}, {"member": "tetragonal WSi₂(112)", "rev-vdW-DF2": -0.45, "r²SCAN+rVV10": -0.46, "optB88-vdW": -0.56, "RPBE": 0.24}], "agreement": {"margin": 0.05, "all methods but RPBE": {"on_each_member's_sign": {"agree": 11, "disagree": 0}, "on_each_pair's_order": {"agree": 33, "disagree": 0, "too_close_to_tell": 22}}, "all methods": {"on_each_member's_sign": {"agree": 0, "disagree": 11}, "on_each_pair's_order": {"agree": 24, "disagree": 7, "too_close_to_tell": 24}}, "r²SCAN+rVV10 against rev-vdW-DF2": {"on_each_member's_sign": {"agree": 11, "disagree": 0}, "on_each_pair's_order": {"agree": 37, "disagree": 0, "too_close_to_tell": 18}, "mean_difference": -0.0136, "mean_absolute_difference_as_percent_of_the_mean_size": 2.9, "mean_absolute_difference_in_changes_between_members_as_percent_of_their_mean_size": 9.4}, "optB88-vdW against rev-vdW-DF2": {"on_each_member's_sign": {"agree": 11, "disagree": 0}, "on_each_pair's_order": {"agree": 34, "disagree": 0, "too_close_to_tell": 21}, "mean_difference": -0.105, "mean_absolute_difference_as_percent_of_the_mean_size": 19.7, "mean_absolute_difference_in_changes_between_members_as_percent_of_their_mean_size": 6.1}, "RPBE against rev-vdW-DF2": {"on_each_member's_sign": {"agree": 0, "disagree": 11}, "on_each_pair's_order": {"agree": 24, "disagree": 7, "too_close_to_tell": 24}, "mean_difference": 0.745, "mean_absolute_difference_as_percent_of_the_mean_size": 140.7, "mean_absolute_difference_in_changes_between_members_as_percent_of_their_mean_size": 80.5}}}]}